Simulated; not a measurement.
{"formula": "Ba3(VO)2(PO4)4", "space_group": "P-1", "property": "point defect", "of": {"defect": "La on Ba's site", "site": ["Ba", "2i", 0.421, 0.7863, 0.412]}, "method": {"name": "HSE06 supercell at one k-point, with the atoms held where r²SCAN left them after a search in PBEsol, and corrected for its size", "program": "VASP 6.6.1, with our DFT code for the band gap and the permittivities, and pydefect 0.10.1 for the correction"}, "notes": ["Charges from +1 to −1 were calculated, in a supercell of 81 atoms whose images lie 10.8 Å apart. There, at one mean-value k-point, away from Γ, VASP relaxed eleven defect structures with PBEsol, and then, with r²SCAN, the best at each charge that the defect held. A relaxation stops, often at its first step in the second functional, once it is predicted to gain under 4 meV more in the first or 8 meV in the second, and that gain is counted. One that runs out of steps may have up to 50 meV left. The size correction (after Kumagai and Oba) uses a static permittivity of 8.5 to 15.4 by axis. Of two sites it is on the one that is lowest at a charge of +1, by 0.02 eV in PBEsol. Its other charges were started only there, and on another site its levels may differ.", "Only the nearest neighbours are listed, so longer bonds may be left out.", "In such a compound of V, HSE06's gap may be too wide as well as too narrow, and the levels' depths err with it.", "The remaining notes are on the crystal's structure and ground state.", "The gap in r²SCAN is typically 20 to 30% too narrow, by our tests."], "caution": "Some of these results are doubtful; see the notes after them.", "structure": {"cell": {"a": 4.747, "b": 8.826, "c": 9.494, "alpha": 89.07, "beta": 77.82, "gamma": 79.05}, "sites": [["Ba", "1a", 0, 0, 0], ["Ba", "2i", 0.421, 0.7863, 0.412], ["V", "2i", 0.2522, 0.5998, 0.7682], ["P", "2i", 0.1906, 0.6288, 0.1348], ["P", "2i", 0.2879, 0.1492, 0.2873], ["O", "2i", -0.0031, 0.7548, 0.2378], ["O", "2i", 0.0055, 0.2041, 0.2263], ["O", "2i", 0.0543, 0.4826, 0.1317], ["O", "2i", 0.2042, 0.1006, 0.4431], ["O", "2i", 0.2399, 0.5433, 0.6098], ["O", "2i", 0.2689, 0.6865, 0.9831], ["O", "2i", 0.4417, 0.2886, 0.2932], ["O", "2i", 0.4748, 0.575, 0.1959], ["O", "2i", 0.4717, 0.0162, 0.1895]], "relaxed_in": "r²SCAN", "starting_structure": "a guess, made by putting other elements into another crystal's structure, and relaxing or resizing it with learned potentials"}, "values": {"host_band_gap_eV": 3.22, "stable_charges": [1, 0], "further_charges_may_be_stable": true, "transition_levels": [{"charges": "+1/0", "above_valence_band_eV": 1.94, "below_conduction_band_eV": 1.28}]}, "ground_state": {"method": "r²SCAN", "program": "our DFT code", "energy_above_hull_meV_per_atom": 0, "magnetic_order": "none"}, "notes_on_the_results": {"notes": ["VASP then ran HSE06 on two of the defect's structures and on the perfect cell, with the atoms held. Those are the states that were stable in r²SCAN or might become so, with any other spin that lay lowest in PBEsol but that neither of the two could hold, and the hybrid hasn't tested any other charge. The valence-band top is the perfect cell's highest level, moved by r²SCAN's step from its k-point to the true top, and the gap of 3.2 eV is HSE06's by our DFT code.", "As the Fermi level rises through the gap, the defect's charge goes from +1 to 0. (+1/0) lies 1.94 eV above the valence-band top and 1.28 eV below the conduction-band bottom. No negative state was found to be stable in the gap (but no starting structure put a second electron into the first one's distortion).", "Counting from the valence-band top, the study from r²SCAN's energies, in the same gap, has (+1/0) at 2.16 eV. That study's energy at a charge of 0 isn't plain r²SCAN's, whose self-interaction tends to spread a carrier. The trapped electron's energy is taken from its orbital, as calculated in the same structure without that carrier.", "At a charge of +1, it has 9 O at 2.55 to 2.96 Å, where Ba had 10 O at 2.73 to 3.04 Å (of which 1 O is now 3.33 Å away). At a charge of 0, with one unpaired electron and 86% of the atoms' spin on one V, it has 9 O at 2.54 to 3.03 Å, where Ba had 10 O at 2.73 to 3.04 Å (of which 1 O is now 3.37 Å away), and lies 0.3 Å off the site.", "At a charge of 0, HSE06 leaves a force of 1.2 eV/Å, net of any in the perfect cell, on an atom, so that state might gain up to some tenths of an eV by relaxing. With self-interaction taken out, the study in r²SCAN traps an electron 1.05 eV from the conduction-band bottom, at a charge of 0. Methods can differ by half an eV or more on such a carrier, even on one structure.", "Where La has a partly filled d or f shell, its levels are less sure, since its structures and spins come from semilocal functionals, and a hybrid too can misplace such a shell. At a charge of −1 the extra electrons spread widely from each of the search's usual starting structures that settled in PBEsol, whose conduction band lies too low. So four distorted starting structures were relaxed again at a k-point where that band lies 0.09 eV higher. None gave a settled structure with those electrons localised in the gap. A DX centre isn't ruled out."], "on_the_method": {"known_error": "Twenty donors' levels were 0.13 eV from measured ones on average, but the eight deeper than 0.1 eV were 0.3 off and the worst 1.2."}}, "run_times": {"this_property": ["Our DFT code, r²SCAN single point (27 atoms, 36 k-points): 8 s on 16 vCPUs (Intel Xeon).", "Our DFT code, HSE06 single point with band energies (27 atoms, 36 k-points, bands at 3 k-points): 7.8 min on 32 vCPUs (Intel Xeon).", "Our DFT code, r²SCAN single point with band energies (27 atoms, 63 k-points, bands at 4 k-points): 11 s on 16 vCPUs (Intel Xeon).", "Our DFT code, r²SCAN DFPT Γ-point phonons, permittivity and Born charges with their ground state (27 atoms, 48 k-points, further k-points of its own for the field's response): 2.3 min on 16 vCPUs (Intel Xeon).", "pydefect, finite-size charge corrections, 17 runs: 2 to 3 s each on 4 vCPUs, summing to 38 s.", "Its runs, timed or not, include those on the perfect crystal, and the semilocal search for the defect's structures."]}}